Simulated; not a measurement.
{"formula": "Ca2Ag2IrO6", "space_group": "C2/m", "property": "magnetic ordering temperature, exchange couplings and magnons", "method": {"name": "r²SCAN fit to collinear orders' energies, with a classical Monte Carlo", "program": "The DFT code and UppASD 6.0.2", "known_error": "On insulators in our tests, it came within a quarter of the measured ordering temperature for 8 of 17, and was mostly too high."}, "notes": ["These values belong to the calculated collinear order, which may well not be the real one, and another order would have others.", "The couplings are from the energies of collinear orders, with the relaxed crystal held. 10 runs were made, in cells of up to 22 atoms. The k-meshes have 50 to 60 points.", "They are fitted to E = −Σ J e·e over pairs of unit vectors, so a positive J favours parallel spins. There are 5 couplings, out to 8.3 Å, which take in those of longer bonds. They have as many terms as there are energies, so nothing tests the fit.", "The model leaves out anisotropy, which can hold a collinear order against a small gain.", "The Curie–Weiss temperature is much rougher than an ordering temperature, and can have the wrong sign where couplings compete.", "A coupling's neighbours are the number of such pairs that an atom of its first site has, on average.", "With the same couplings, quantum spins S would have mean-field and Curie–Weiss temperatures (S + 1)/S times as large as these classical ones.", "The values leave out spin–orbit coupling.", "The remaining notes are on the crystal's structure and ground state.", "The magnetic orders were compared without spin–orbit coupling, which is strong on Ir, and can change which is lowest.", "r²SCAN can choose the wrong magnetic order, or give one to a crystal that really has none."], "caution": "Some of these results are doubtful; see the notes after them.", "values": {"neel_temperature_K": null, "mean_field_temperature_K": null, "curie_weiss_temperature_K": -59, "model_keeps_the_order": false, "magnon_bandwidth_meV": null, "mean_spins_with_what_they_induce_μB": {"Ir": 3.0}, "chief_couplings": [{"pair": "Ir–Ir", "distance_Å": 5.75, "neighbours": 2, "spins": "parallel", "J_meV": -0.98}, {"pair": "Ir–Ir", "distance_Å": 5.78, "neighbours": 4, "spins": "opposed", "J_meV": -1.37}, {"pair": "Ir–Ir", "distance_Å": 6.21, "neighbours": 2, "spins": "opposed", "J_meV": -3.33}, {"pair": "Ir–Ir", "distance_Å": 8.03, "neighbours": 2, "spins": "opposed", "J_meV": 0.03}, {"pair": "Ir–Ir", "distance_Å": 8.27, "neighbours": 4, "spins": "parallel", "J_meV": -0.27}]}, "structure": {"cell": {"a": 5.746, "b": 10.022, "c": 6.212, "beta": 95.69}, "sites": [["Ag", "4g", 0, 0.1476, 0], ["Ca", "4h", 0, 0.3352, 0.5], ["Ir", "2c", 0, 0, 0.5], ["O", "4i", 0.2952, 0, 0.6652], ["O", "8j", 0.121, 0.1441, 0.3259]], "relaxed_in": "r²SCAN", "starting_structure": "a calculated one from the Alexandria database"}, "ground_state": {"method": "r²SCAN", "program": "dft", "energy_above_hull_meV_per_atom": 70, "magnetic_order": "antiferromagnetic"}, "notes_on_the_results": {"notes": ["All of one atom's couplings add up to: Ir +9.03 meV. In such a sum each counts as positive where it favours this order. In the model, parallel spins lie 12 meV per spin above this order, with the structure held.", "Cooled in UppASD, the model ends in a spiral or canted state, 0.45 meV per spin below this order. That gain is 9.1% of the cooled state's energy. In that state the Ir–Ir pairs at 5.75 Å that are parallel in this order have a mean cosine of −0.50, and the Ir–Ir pairs at 5.78 Å that are opposed in this order have a mean cosine of −0.50.", "In a classical Monte Carlo (UppASD) the cooled state orders at 20 K, against 38 K in mean field. Since that state isn't the collinear order that was calculated, neither of its temperatures is given as a value.", "The remaining notes are on the crystal's structure and ground state.", "Without a U, the gap in r²SCAN of a compound with moments on an open d shell can be several times too narrow."]}, "run_times": {"this_property": ["r²SCAN single point, 10 runs (22 atoms, spin-polarised): from 11 s (50 k-points) to 20 s (60 k-points) on 16 vCPUs (AMD EPYC), summing to 2.6 min.", "UppASD, classical Heisenberg Monte Carlo temperature scan with the model's ground state (2 spins and 14 couplings per cell, supercells of some thousands of spins): 70 s on 16 vCPUs (AMD EPYC).", "Together these used 61 vCPU-minutes."]}}